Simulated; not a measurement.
{"formula": "Sr2TiGeO6", "space_group": "Fm-3m", "property": "electric field gradients and quadrupole couplings", "method": {"name": "r²SCAN", "program": "dft", "known_error": "In our tests on 74 crystals, 83 quadrupole couplings of various elements lay typically 10% from the measured ones, and within 25% four times in five, though small ones can be far off."}, "notes": ["The gradients are for atoms at rest. Vzz is the tensor's principal value of largest size. A coupling is the size of eQVzz/h, for the isotope's tabulated quadrupole moment Q (Stone, IAEA, INDC(NDS)-0833, 2021).", "The remaining notes are on the crystal's structure and ground state.", "In a wide-gap oxide of Ti, V, Nb, Ta, Mo or W, the gap in r²SCAN is typically 0 to 15% below the measured edge of absorption, by our tests."], "values": {"sites": {"Sr": {"Vzz_1e21_V_per_m2": 0.0}, "Ti": {"Vzz_1e21_V_per_m2": 0.0}, "Ge": {"Vzz_1e21_V_per_m2": 0.0}, "O": {"Vzz_1e21_V_per_m2": 7.27, "asymmetry": 0.0, "Vzz_axis": "along ⟨100⟩ (along its bonds to Ge and Ti)", "isotope": "17O", "quadrupole_coupling_size_MHz": 4.5, "highest_NQR_line_MHz": 1.35}}}, "structure": {"cell": {"a": 7.705}, "sites": [["Sr", "8c", 0.25, 0.25, 0.25], ["Ti", "4a", 0, 0, 0], ["Ge", "4b", 0.5, 0.5, 0.5], ["O", "24e", 0.2539, 0, 0]], "relaxed_in": "r²SCAN", "starting_structure": "a calculated one from the Alexandria database"}, "ground_state": {"method": "r²SCAN", "program": "dft", "energy_above_hull_meV_per_atom": 9, "magnetic_order": "none"}, "notes_on_the_results": {"notes": ["Among the atoms of O, Vzz lies along 3 different directions.", "By Löwdin's projections, O's p orbital along the axis of Vzz holds 1.55 electrons, and the two across it 1.73 each on average. These counts move charge from anions to cations, so they compare only between sites with like neighbours, and to about 0.03 electron. In our tests an imbalance of under 0.2 electron followed the gradient poorly."]}, "run_times": {"this_property": ["r²SCAN single point with electric field gradients (10 atoms, 7×7×7 k-mesh): 5 s on 4 vCPUs (AMD EPYC).", "r²SCAN single point (10 atoms, 7×7×7 k-mesh): 6 s on 4 vCPUs (AMD EPYC).", "Together these used 44 vCPU-seconds."]}}